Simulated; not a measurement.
{"formula": "Rb2(SH)I", "space_group": "P2_1/m", "property": "spin–orbit splittings at the band edges", "method": {"name": "r²SCAN with spin–orbit coupling", "program": "dft", "known_error": "In our tests on 11 semiconductors with no atom heavier than tellurium, r²SCAN's split-off energies were typically 5% under the measured ones (in Carrier and Wei, arXiv:cond-mat/0403409), while its gaps are usually too narrow, and its spin splittings have had only one test against measurement (Sakano et al., arXiv:1205.3005)."}, "notes": ["The bands, and so the gap, were made self-consistent with spin–orbit coupling, with no atom moved.", "The crystal has an inversion, which with time reversal keeps every level twofold, so no band's spins are split.", "The remaining notes are on the crystal's structure and ground state.", "The gap in r²SCAN+rVV10 is typically 20 to 30% too narrow, by our tests."], "values": {"r²SCAN_gap_without_the_coupling_eV": 4.01, "r²SCAN_gap_with_the_coupling_eV": 3.94, "valence_top_at": "Γ", "conduction_bottom_at": "Γ", "valence_spin_splitting_meV": 0, "valence_spin_splitting_coefficient_α_eV_Å": 0, "conduction_spin_splitting_meV": 0, "conduction_spin_splitting_coefficient_α_eV_Å": 0}, "structure": {"cell": {"a": 7.11, "b": 5.168, "c": 9.529, "beta": 99.32}, "sites": [["Rb", "2e", 0.2141, 0.25, 0.3559], ["Rb", "2e", 0.2659, 0.25, 0.9039], ["H", "2e", 0.6348, 0.25, 0.7575], ["S", "2e", 0.7684, 0.25, 0.8751], ["I", "2e", 0.7171, 0.25, 0.3675]], "relaxed_in": "r²SCAN+rVV10", "starting_structure": "a calculated one from the Alexandria database"}, "ground_state": {"method": "r²SCAN+rVV10", "program": "dft", "energy_above_hull_meV_per_atom": 13, "magnetic_order": "none"}, "notes_on_the_results": {"notes": ["Without the coupling, neither edge is a threefold level that lies clear of the other bands, so no split-off energy is given."]}, "run_times": {"this_property": ["r²SCAN single point, 2 runs (10 atoms): 12 s (36 k-points) and 24 s (120 k-points) on 4 vCPUs (Intel Xeon).", "r²SCAN single point with band energies (10 atoms, 36 k-points, bands at 84 k-points): 10 s on 16 vCPUs (Intel Xeon).", "r²SCAN single point with band energies (10 atoms, 36 k-points, bands at 5 k-points): 11 s on 4 vCPUs (Intel Xeon).", "r²SCAN+SOC single point with band energies (10 atoms, 36 k-points, with a search for the band edges over many further k-points): 16 s on 16 vCPUs (Intel Xeon).", "Together these used 10 vCPU-minutes."]}}